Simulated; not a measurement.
{"formula": "Cu9In4", "space_group": "P-43m", "property": "dilute substitutional solute", "of": {"solute": "Si"}, "method": {"name": "r²SCAN supercell, relaxed in a fixed cell and corrected for its strain", "program": "dft", "known_error": "In pure non-magnetic metals, plain r²SCAN missed 22 measured heats of solution by 0.13 eV on average and up to 0.5, 32 changes of volume by 0.6 Å³ and up to 3.8, with transition metals' the worst, and 18 bindings with a vacancy by 0.07 eV and up to 0.2, and all three heats at saturation were 0.3 to 0.7 eV too high; no compound was checked."}, "notes": ["An element's sites are numbered in the order in which the structure lists them."], "structure": {"cell": {"a": 9.093}, "sites": [["Cu", "4e", 0.0975, 0.0975, 0.0975], ["Cu", "4e", 0.3343, 0.3343, 0.3343], ["Cu", "4e", 0.8305, 0.8305, 0.8305], ["Cu", "6f", 0.3526, 0, 0], ["Cu", "6g", 0.1425, 0.5, 0.5], ["Cu", "12i", 0.1744, 0.1744, 0.5287], ["In", "4e", 0.6328, 0.6328, 0.6328], ["In", "12i", 0.3081, 0.3081, 0.0361]], "relaxed_in": "r²SCAN", "starting_structure": "a calculated one from the Materials Project"}, "values": {"replaces": "In", "site": ["In", "4e", 0.6328, 0.6328, 0.6328], "heat_of_solution_from_its_element_eV": -0.22, "chemical_potential_of_the_replaced_atom_for_that_heat_from_its_element_eV": -0.12, "heat_of_solution_at_saturation_eV": 0.17, "change_of_volume_Å3_per_solute_atom": -7.3}, "ground_state": {"method": "r²SCAN", "program": "dft", "energy_above_hull_meV_per_atom": 16, "magnetic_order": "none"}, "notes_on_the_results": {"notes": ["One atom of Si took the place of one of In or Cu in a supercell of 104 atoms that repeats every 12.9 Å, and the atoms were relaxed in the fixed cell. Each of eight unlike sites was calculated.", "Its heat of solution on In1 is −0.22 eV, counted from Si (space group Fd-3m), so dissolving it gives off heat. That is for the growth of the host that favours the solute most, with a chemical potential, counted from the element at 0 K, of −0.12 eV for In, in equilibrium with solid Cu₇In₃ from the Materials Project and solid Cu₁₀In₇ from the Materials Project. The heat would be −0.16 eV on In2, −0.01 eV on Cu1, 0.52 eV on Cu4, 0.93 eV on Cu3, 1.16 eV on Cu6, 1.50 eV on Cu5 and 1.58 eV on Cu2, in the growth that favours each. At saturation the heat on In1 is 0.17 eV, with chemical potentials, counted from the elements at 0 K, of −0.39 eV for Si and −0.12 eV for In, in equilibrium with solid Cu₇In₃ from the Materials Project, solid Cu₁₀In₇ from the Materials Project and solid Cu₄Si from our own calculations. That heat depends on how stable solid Cu₄Si really is, for which only a predicted structure was used. The higher the heat at saturation, the less dissolves.", "With the Si on In1, relaxing moves the nearest atoms: 10 Cu by between 0.62 Å inwards and 0.12 Å outwards. The Si ends 0.56 Å off the site, and as nearest neighbours has 9 Cu at 2.41 to 2.54 Å. By the cell's stress and the host's bulk modulus, each atom of Si would shrink the crystal by 7.3 Å³, or 50% of a mean atom's volume. This state has no moments, and no run started with one on the solute.", "On In2 the Si would change the volume by −6.5 Å³, and has 11 Cu at 2.40 to 3.47 Å and 2 In at 3.29 Å. On Cu1 it would change the volume by +1.5 Å³, and has 9 Cu at 2.39 to 2.61 Å and 3 In at 3.00 Å. On Cu4 it would change the volume by +2.0 Å³, and has 9 Cu at 2.40 to 2.70 Å and 4 In at 3.03 Å. On Cu3 it would change the volume by +2.7 Å³, and has 9 Cu at 2.46 to 2.70 Å and 3 In at 2.74 Å.", "No site between the atoms was calculated. Each cell was relaxed again after the Si had been pushed 0.3 Å off its place, so that no symmetry could hold it. That lowered the cell's energy by 0.03 eV for the lone Si on Cu5, and the results above are for that form. A lower form may still have been missed. Zero-point motion and the entropy of vibrations are left out."]}, "run_times": {"this_property": ["Choice of a supercell: 1 s on 16 vCPUs (AMD EPYC).", "r²SCAN single point, 24 runs: from 46 s (52 atoms, 250 k-points) to 30 min (104 atoms, 5×5×5 k-mesh) on 16 vCPUs, summing to 2.8 h.", "r²SCAN relaxation in a fixed cell, 25 runs (104 atoms, 16 k-points): from 41 s (4 steps) to 16 min (9 steps) on 16 vCPUs, summing to 2.0 h.", "Together these used 78 vCPU-hours.", "Its runs, timed or not, include those on the perfect crystal, but not any shared ones behind its elements' energies and its competing phases."]}}